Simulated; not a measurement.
{"series": "on hydroxylated wurtzite ZnO(10-10), with 3.0 terminal OH, 3.0 bridging OH and 3.0 H₂O per nm²: a precursor of Zr binds at O–H and loses NMe₂ as HNMe₂", "what_changes": "the rest of the precursor", "about": "These values are gathered from the members' own records, and the series may have further members that aren't given here. A pair of members is compared in the methods that have both. The methods disagree on it if two put it in opposite orders, each by more than any stated margin, and it's otherwise too close to tell if one is within that margin. Signs are counted likewise. A percentage is null where the mean size is within the margin. Agreement between methods doesn't show that they're right.", "quantities": [{"quantity": "the reaction energy, in eV", "methods_and_checks": ["Plane-wave PAW DFT on slabs in the DFT code, with no zero-point terms. A learned potential proposed the structures, r²SCAN+rVV10 converged them, and any other method is a single point on those. This sort of step missed our check against measurements. Against 4 measured apparent activation energies, of silanes with silica's OH and of water with Al–CH₃, with zero-point terms added, r²SCAN+rVV10 was off by 0.27 eV on average (31% of their mean size), and too low in 2. On the same structures the error was 0.26 eV (30%) in HSE06-D3(BJ), 0.28 eV (33%) in rev-vdW-DF2, 0.48 eV (56%) in RPBE. Of 5 differences over 0.3 eV between those cases, r²SCAN+rVV10 had the right sign in 3, and was off by 0.45 eV (55%) on average. One reference was measured in supercritical CO₂, and one is our slope through two measured rates. No barrier of a metal precursor, or on a nitride, was checked. As a rough test of energies, one molecule's ligand exchanges in r²SCAN+rVV10 released this share of a whole cycle's measured heat, which includes the film's condensation: 72% for Al₂O₃. RPBE has no dispersion term, so can put a state that dispersion binds, as it does a large adsorbed molecule, far too high. The methods' agreement is therefore also counted without it."], "members": [{"member": "Zr(NMe₂)₄", "note": "Its own record lists a doubt.", "r²SCAN+rVV10": -1.75, "HSE06-D3(BJ)": -1.79, "rev-vdW-DF2": -1.46, "RPBE": -0.47}, {"member": "ZrCp(NMe₂)₃", "note": "Its own record lists a doubt. Its barrier is out of a deeper well, in which a bond has already changed.", "r²SCAN+rVV10": -1.73, "HSE06-D3(BJ)": -1.73, "rev-vdW-DF2": -1.42, "RPBE": -0.28}], "agreement": {"margin": 0.03, "all methods but RPBE": {"on_each_member's_sign": {"agree": 2, "disagree": 0}, "on_each_pair's_order": {"agree": 0, "disagree": 0, "too_close_to_tell": 1}}, "all methods": {"on_each_member's_sign": {"agree": 2, "disagree": 0}, "on_each_pair's_order": {"agree": 0, "disagree": 0, "too_close_to_tell": 1}}, "HSE06-D3(BJ) against r²SCAN+rVV10": {"on_each_member's_sign": {"agree": 2, "disagree": 0}, "on_each_pair's_order": {"agree": 0, "disagree": 0, "too_close_to_tell": 1}, "mean_difference": -0.02, "mean_absolute_difference_as_percent_of_the_mean_size": 1.1, "mean_absolute_difference_in_changes_between_members_as_percent_of_their_mean_size": null}, "rev-vdW-DF2 against r²SCAN+rVV10": {"on_each_member's_sign": {"agree": 2, "disagree": 0}, "on_each_pair's_order": {"agree": 0, "disagree": 0, "too_close_to_tell": 1}, "mean_difference": 0.3, "mean_absolute_difference_as_percent_of_the_mean_size": 17.2, "mean_absolute_difference_in_changes_between_members_as_percent_of_their_mean_size": null}, "RPBE against r²SCAN+rVV10": {"on_each_member's_sign": {"agree": 2, "disagree": 0}, "on_each_pair's_order": {"agree": 0, "disagree": 0, "too_close_to_tell": 1}, "mean_difference": 1.36, "mean_absolute_difference_as_percent_of_the_mean_size": 78.4, "mean_absolute_difference_in_changes_between_members_as_percent_of_their_mean_size": null}}}]}